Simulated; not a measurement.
{"formula": "LaTi2Al20", "space_group": "Fd-3m", "property": "sound speeds, the Debye temperature, and rough estimates of the thermal conductivity", "method": {"name": "Christoffel's equation for sound, starting from the crystal as relaxed in LDA", "program": "dft", "run_in": "LDA", "by_quantity": ["Debye temperature, longitudinal speed of sound, transverse speed of sound: LDA, from the elastic constants"], "in_general": "The elastic constants, from strained cells in the ground state's own method, give the speeds and the Debye temperature. Cahill's model gives the conductivity of a glass, and Slack's formula a rough one for the crystal, with no scattering calculated and the anharmonicity guessed from Poisson's ratio. In our test on 51 measured crystals, with r²SCAN's elastic constants, Slack's was typically off by a factor of 2.6, either way. The ground state's own program gives the stresses. Our own scripts fit the elastic constants to them, and apply the published formulas."}, "structure": {"origin_choice": 2, "cell": {"a": 14.521}, "sites": [["La", "8a", 0.125, 0.125, 0.125], ["Ti", "16d", 0.5, 0.5, 0.5], ["Al", "16c", 0, 0, 0], ["Al", "48f", 0.4872, 0.125, 0.125], ["Al", "96g", 0.059, 0.059, 0.3259]], "relaxed_in": "LDA", "starting_structure": "a measured one from the Crystallography Open Database"}, "values": {"longitudinal_sound_speed_of_a_polycrystal_in_km/s": 7.36, "shear_sound_speed_of_a_polycrystal_in_km/s": 4.46, "Debye_mean_of_the_sound_speeds_in_km/s": 4.92, "highest_sound_speed_in_any_direction_in_km/s": 7.54, "lowest_sound_speed_in_any_direction_in_km/s": 4.15, "acoustic_impedance_of_a_polycrystal_in_MRayl": 24.7, "Debye_temperature_from_the_elastic_constants_in_K": 574, "least_lattice_thermal_conductivity_at_300_K_by_Cahill's_model_in_W/(m_K)": 1.14, "lattice_thermal_conductivity_at_300_K_by_Slack's_formula_in_W/(m_K)": null}, "notes_on_the_results": {"notes": ["Sound, from the elastic constants by the DFT code's LDA: in a polycrystal 7.36 km/s lengthwise and 4.46 in shear, from a bulk modulus of 92.9 GPa, a shear modulus of 66.9 GPa and a density of 3.36 g/cm³. Its acoustic impedance is 24.7 MRayl.", "The three waves' speeds in km/s are 7.12, 4.68 and 4.68 along a. Over all directions they range from 4.15 to 7.54.", "Debye temperature: 574 K, from a mean speed of 4.92 km/s, which is over the single crystal's directions and weights the slowest waves most.", "Cahill's model gives 1.14 W/(m K) at 300 K for the conductivity that its lattice would have as a glass, which is roughly the least that it could have.", "In LDA it is a metal, whose electrons carry and scatter heat, so Slack's estimate is left out."]}, "run_times": {"this_calculation": ["LDA relaxation in a fixed cell for the elastic constants, 2 runs (46 atoms, 7×7×7 k-mesh, 4 steps): 72 to 74 s each on 16 vCPUs (AMD EPYC)."]}}